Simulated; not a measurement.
{"formula": "NiF2", "space_group": "P4_2/mnm", "property": "relaxed structure and ground state", "method": {"name": "BLYP", "program": "dft", "in_general": "The crystal is relaxed with density functional theory in a plane-wave PAW code, using BLYP, a GGA functional, with spin. DFT starts from a learned potential's guess (PET-MAD or PET-OMat) where that lies near the starting structure, and from the starting structure too where the guess goes far. A few collinear magnetic orders are tried wherever a moment survives, and the relaxation keeps the starting symmetry unless such an order lowers it. All this is at 0 K, for perfectly ordered crystals, without zero-point energy, spin–orbit coupling, a Hubbard U or long-range dispersion forces."}, "structure": {"cell": {"a": 4.764, "c": 3.126}, "sites": [["Ni", "2a", 0, 0, 0], ["F", "4f", 0.3034, 0.3034, 0]], "relaxed_in": "BLYP", "starting_structure": "a measured one from the Crystallography Open Database", "before_relaxation": {"space_group": "P4_2/mnm", "cell": {"a": 4.65, "c": 3.084}, "sites": [["Ni", "2a", 0, 0, 0], ["F", "4f", 0.3036, 0.3036, 0]]}}, "values": {"volume_Å3_per_atom": 11.82, "density_g_per_cm3": 4.53, "formation_energy_eV_per_atom": -1.863, "band_gap_eV": 1.38, "least_direct_gap_eV": 1.43, "magnetic_order": "antiferromagnetic", "net_spin_moment_μB_per_formula_unit": 0.0, "largest_atomic_spin_moment_μB": 1.61}, "measured": ["Measured at an unlisted temperature: a = 4.650 Å and c = 3.084 Å (Costa et al., Acta Crystallographica B, 1993; COD 2100985). The relaxed volume is 6.4% larger. In the measured cell, the relaxed fractional coordinates put every atom within 0.01 Å of its measured place."], "notes_on_the_results": {"notes": ["Relaxed NiF₂: space group P4_2/mnm, 6 atoms in the primitive cell, 11.82 Å³ per atom, 4.53 g/cm³", "Neighbours: Ni has 6 F (2 at 2.04 and 4 at 2.05 Å) [NiF₆ octahedron, angles 81 to 99°]. F has 3 Ni (1 at 2.04 and 2 at 2.05 Å). The shortest Ni–Ni distance is 3.13 Å.", "Formation energy: −1.863 eV per atom, from ferromagnetic fcc Ni (space group Fm-3m) and F₂ molecules.", "Magnetism: antiferromagnetic, with no net moment. Spins are parallel out to 3.13 Å, and opposed in all of the Ni–Ni pairs at 3.71 Å and in none at 4.76 Å. The spins form alternating (100) layers, 2.4 Å apart. The moments within atomic spheres, whose radii are about 0.4 of each atom's shortest bond and so grow with it, are Ni ±1.61, F ±0.05 μB.", "This is the lowest state found from ten collinear starts. On the structure relaxed from parallel spins, rougher runs with fewer k-points give the states these energies in meV per Ni, by the share of Ni–Ni pairs that are opposed: this order (none at 3.15 Å, all at 3.71 Å and none at 4.76 Å), −55; half at 3.15 Å, 3/4 at 3.71 Å and none at 4.76 Å, −46; all at 3.15 Å, half at 3.71 Å and half at 4.76 Å, −37; all at 3.15 Å, half at 3.71 Å and none at 4.76 Å, −36; parallel, 0. With each relaxed and with the full k-points, this state lies 57 meV per Ni below parallel spins. The list leaves out further states, from −35 up.", "Band gap (BLYP): 1.38 eV, indirect, from Γ to M. The least direct gap is 1.43 eV, at M."]}, "run_times": {"this_calculation": ["BLYP single point, 17 runs: from 1 s (6 atoms, 160 k-points, light settings) to 25 s (24 atoms, 50 k-points, spin-polarised, light settings) on 4 vCPUs (AMD EPYC), summing to 2.0 min.", "BLYP relaxation, 2 runs (6 atoms, spin-polarised): 12 s (175 k-points, 4 steps) and 26 s (300 k-points, 6 steps) on 4 vCPUs (AMD EPYC).", "BLYP single point with band energies, 2 runs (6 atoms, 512 k-points, spin-polarised): 10 s (bands at 8 k-points) and 24 s (bands at 141 k-points) on 4 vCPUs.", "Together these used 13 vCPU-minutes."]}}